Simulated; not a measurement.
{"formula": "Tl2CaMgCl6", "space_group": "C2/m", "property": "effective masses", "method": {"name": "r²SCAN+rVV10 without spin–orbit coupling or phonons, as the bare bands' conductivity masses, averaged over each edge's carriers at 300 K", "program": "The DFT code and BoltzTraP2 26.3.1", "known_error": "Without spin–orbit coupling, masses in compounds of Tl, Pb, Bi, Po or At can be far off, and in our tests on two lead chalcogenides were about four times the measured ones or more."}, "notes": ["A carrier's mass is the harmonic mean over directions.", "The distance to the next band is the least at one k-point, among the states within 0.1 eV of the edge.", "Spin–orbit coupling on its heavy atoms can change the masses markedly.", "Coordinates of k are in the reciprocal axes of the conventional cell.", "The remaining notes are on the crystal's structure and ground state.", "Without spin–orbit coupling, the gap in r²SCAN+rVV10 of a halide of Tl or Pb is typically about 10% too narrow.", "With spin–orbit coupling a gap in r²SCAN+rVV10 is usually too narrow, so it needn't be nearer the real one than the gap without."], "caution": "Some of these results are doubtful; see the notes after them.", "values": {"electron_mass_mₑ": 0.51, "electron_masses_by_direction_mₑ": {"at 5° from the normal to the bc plane": 0.37, "along b": 0.58, "at 5° from c": 0.7}, "electron_density_of_states_mass_mₑ": 0.52, "effective_density_of_conduction_states_at_300_K_per_cm3": 9.3e+18, "conduction_bottom_at": "zone-boundary point k = (1, 0, 0)", "distance_to_the_next_conduction_band_eV": 1.13, "hole_mass_mₑ": 2.6, "hole_masses_by_direction_mₑ": {"along b": 1.9, "at 17° from the normal to the bc plane": 2.6, "at 17° from c": 4.4}, "hole_density_of_states_mass_mₑ": 6.3, "effective_density_of_valence_states_at_300_K_per_cm3": 4e+20, "valence_top_at": "near k = (0.3, 0.46, −0.26)", "distance_to_the_next_valence_band_eV": 0.0}, "structure": {"cell": {"a": 12.372, "b": 7.157, "c": 7.312, "beta": 125.46}, "sites": [["Tl", "4i", 0.2467, 0, 0.7357], ["Ca", "2a", 0, 0, 0], ["Mg", "2d", 0, 0.5, 0.5], ["Cl", "4i", 0.2609, 0, 0.1867], ["Cl", "8j", 0.0412, 0.2572, 0.3029]], "relaxed_in": "r²SCAN+rVV10", "starting_structure": "a calculated one from the Alexandria database"}, "ground_state": {"method": "r²SCAN+rVV10", "program": "dft", "energy_above_hull_meV_per_atom": 14, "magnetic_order": "none"}, "notes_on_the_results": {"notes": ["HSE06 puts the valence top at zone-boundary point k = (0.5, 0.5, −0.5), so the holes' masses may differ from these."]}, "run_times": {"this_property": ["r²SCAN+rVV10 single point with band energies, 6 runs (10 atoms, 48 k-points): from 8 s (bands at 57 k-points) to 16 s (bands at 292 k-points) on 16 vCPUs, summing to 72 s.", "r²SCAN+rVV10 single point with band energies (10 atoms, 48 k-points, bands at 1 k-point): 7 s on 4 vCPUs (Intel Xeon).", "BoltzTraP2, band interpolation and Boltzmann transport (10 atoms, 5 bands, 734 irreducible k-points): 27 s on 4 vCPUs (Intel Xeon).", "Together these used 21 vCPU-minutes."]}}